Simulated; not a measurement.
{"formula": "Li4TeO5", "space_group": "P-1", "property": "orbital make-up of the electronic states", "method": {"name": "r²SCAN, with Löwdin's projections of the states", "program": "our DFT code", "known_error": "In our tests on 61 crystals, our DFT code and VASP agreed within 0.05 eV on a centre and 1 point on a share nine times in ten, but another choice of orbitals often changes a share by 10 to 60% of itself, and typically moves a centre by 0.1 eV, or by 0.3 for an early metal's d and 0.7 for a metal's p."}, "notes": ["Our DFT code projects the states on free atoms' orbitals, made orthogonal by Löwdin's method, and our own script averages over energy, so counts and shares are approximate.", "A shell's centre is the mean energy of the middle 80% of its filled states, over all its element's atoms, and its marks are the means around their 10% and 90% points. Its count includes its share of the bonds, so a formally empty shell has one too.", "What a shell has below the lowest energy that is counted, as in the 2s bands of N, O and F, is left out, so its count can be short.", "Energies are from the valence-band top, and states are counted down to −12 eV, or −17 for Te 5s. A shell may have gaps between its marks, so its centre is a mean and needn't be a level. Weight in a distant band can pull a mark far out, and the centre too.", "The shares of the highest filled and the lowest empty state are means over any states that are degenerate with them. Those within 0.3 eV can differ, since a flatter band nearby can outweigh that state.", "The rest of the states lies in shells that aren't named, such as most elements' outer s, or in no orbital, as between the atoms. At the lowest empty state it is so large that the named shells are a poor description. Most metals' empty p shells aren't projected on, so their neighbours' counts and shares take in part of that weight.", "These states are calculated without spin–orbit coupling, which would split Te 5p.", "The remaining notes are on the crystal's structure and ground state.", "The gap in r²SCAN is typically 20 to 30% too narrow, by our tests."], "values": {"filled_shells": {"Te 5s": {"electrons_per_atom": 0.7, "centre_eV": -8.89, "lower_mark_eV": -9.5, "upper_mark_eV": -8.2}, "Te 5p": {"electrons_per_atom": 1.3, "centre_eV": -4.97, "lower_mark_eV": -5.9, "upper_mark_eV": -3.6}, "O 2p": {"electrons_per_atom": 5.2, "centre_eV": -1.95, "lower_mark_eV": -5.2, "upper_mark_eV": -0.4}}, "shares_within_0.3_eV_of_the_valence_band_top_percent": {"O 2p": 98, "the rest": 2}, "shares_within_0.3_eV_of_the_conduction_band_bottom_percent": {"O 2p": 41, "Te 5s": 24, "Te 5p": 1, "the rest": 35}, "shares_of_the_highest_filled_state_percent": {"O 2p": 99, "the rest": 1}, "shares_of_the_lowest_empty_state_percent": {"O 2p": 37, "Te 5s": 23, "Te 5p": 1, "the rest": 40}}, "structure": {"cell": {"a": 5.1, "b": 5.162, "c": 7.749, "alpha": 107.7, "beta": 101.99, "gamma": 101.72}, "sites": [["Li", "1a", 0, 0, 0], ["Li", "1f", 0.5, 0, 0.5], ["Li", "2i", 0.0739, 0.196, 0.6813], ["Li", "2i", 0.2043, 0.3861, 0.3961], ["Li", "2i", 0.271, 0.6058, 0.1127], ["Te", "2i", 0.3911, 0.7893, 0.788], ["O", "2i", 0.0755, 0.6101, 0.847], ["O", "2i", 0.1636, 0.817, 0.5725], ["O", "2i", 0.2812, 0.0097, 0.2494], ["O", "2i", 0.3677, 0.1688, 0.9561], ["O", "2i", 0.449, 0.4384, 0.6694]], "relaxed_in": "r²SCAN", "starting_structure": "a measured one from the Crystallography Open Database"}, "ground_state": {"method": "r²SCAN", "program": "our DFT code", "energy_above_hull_meV_per_atom": 0, "magnetic_order": "none"}, "run_times": {"this_property": ["Our DFT code, r²SCAN single point with density of states (20 atoms, 144 k-points, 1,152-point k-mesh for the density of states): 31 s on 16 vCPUs (AMD EPYC)."]}}